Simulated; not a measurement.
{"formula": "Cs2HgIBr3", "space_group": "P2_1/m", "property": "relaxed structure and formation energy", "method": {"name": "r²SCAN+rVV10", "program": "dft"}, "notes": ["A learned potential took the relaxation's first steps, and DFT finished it. No distortion of lower symmetry was looked for, except any that an order of spins or orbitals brings, so the crystal may be unstable against one.", "The values with spin–orbit coupling rest on a further run, with no atom moved. All the others leave it out.", "The hull is built from a list of measured and predicted phases of these elements, in the same method. Most of those were relaxed by a learned potential and then loosely by DFT, which in a few left the potential's cell as it was.", "A label such as Cs1 counts that element's sites, in the structure's order.", "Our list of phases has no other structure of this formula, so none was compared.", "The gap of a halide in r²SCAN+rVV10 is typically 25 to 35% too narrow, by our tests.", "With spin–orbit coupling a gap in r²SCAN+rVV10 is usually too narrow, so it needn't be nearer the real one than the gap without."], "values": {"formation_energy_eV_per_atom": -1.38, "energy_above_hull_meV_per_atom": 6, "cohesive_energy_eV_per_atom": 2.55, "band_gap_eV": 2.64, "gap_is_direct": true, "least_direct_gap_eV": 2.64, "density_g_per_cm3": 4.84, "volume_Å3_per_atom": 40.82, "magnetic_order": "none", "formation_energy_with_spin_orbit_eV_per_atom": -1.379, "band_gap_with_spin_orbit_eV": 2.45, "least_direct_gap_with_spin_orbit_eV": 2.45, "dimensions_of_bonding": 3, "is_polar": false, "nearest_neighbours_Å": {"Hg–Br": 2.64, "Hg–I": 2.74, "Cs–Br": 3.59}, "neighbours": {"Cs1": "8 Br at 3.59 to 4.10 Å, 1 I at 3.80 Å and 2 Hg at 4.03 and 4.11 Å", "Cs2": "5 Br (2 at 3.67, 2 at 3.71 and 1 at 3.76 Å) and 3 I (1 at 3.92 and 2 at 4.03 Å) [1 more I at 4.49 Å]", "Hg": "3 Br (1 at 2.64 and 2 at 2.67 Å) and 1 I at 2.74 Å [HgBr₃I tetrahedron, angles 99 to 126°]", "I": "1 Hg at 2.74 Å and 4 Cs (1 at 3.80, 1 at 3.92 and 2 at 4.03 Å)", "Br1": "1 Hg at 2.64 Å and 5 Cs at 3.70 to 4.10 Å", "Br2": "1 Hg at 2.67 Å and 4 Cs at 3.59 to 3.71 Å"}, "lowest_mixture_of_other_formulas": [{"formula": "Cs2HgI2Br2", "space_group": "P2_1/m", "share_of_atoms": 0.5, "formation_energy_eV_per_atom": -1.333, "structure_is_from": "our own calculations"}, {"formula": "Cs7Hg3Br13", "space_group": "I4/mcm", "share_of_atoms": 0.411, "formation_energy_eV_per_atom": -1.494, "structure_is_by_analogy": true}, {"formula": "CsHgBr3", "space_group": "C2/c", "share_of_atoms": 0.089, "formation_energy_eV_per_atom": -1.186, "structure_is_from": "the Materials Project"}], "energy_above_that_mixture_meV_per_atom": 6}, "structure": {"cell": {"a": 7.416, "b": 7.807, "c": 10.642, "beta": 111.93}, "sites": [["Cs", "2e", 0.1943, 0.25, 0.0352], ["Cs", "2e", 0.253, 0.25, 0.5822], ["Hg", "2e", 0.7917, 0.25, 0.205], ["I", "2e", 0.6026, 0.25, 0.3825], ["Br", "2e", 0.624, 0.25, 0.9382], ["Br", "4f", -0.0445, 0.0097, 0.7309]], "relaxed_in": "r²SCAN+rVV10", "before_relaxation": {"source": "a calculated one, made by putting other elements into a structure from the Materials Project or the Crystallography Open Database and relaxing it with the learned potential PET-OMat", "space_group": "P2_1/m", "cell": {"a": 8.402, "b": 8.097, "c": 10.279, "beta": 108.33}, "sites": [["Cs", "2e", 0.2236, 0.25, 0.0543], ["Cs", "2e", 0.2349, 0.25, 0.5649], ["Hg", "2e", 0.7738, 0.25, 0.1947], ["I", "2e", 0.6069, 0.25, 0.3918], ["Br", "2e", 0.5982, 0.25, 0.9307], ["Br", "4f", 0.0016, 0.0022, 0.7491]]}}, "notes_on_the_results": {"notes": ["The formation energy is relative to bcc Cs, solid Hg, solid I₂ and solid Br₂.", "No moments survive from a start with parallel spins.", "The band gap is direct, at Γ."], "on_the_method": {"known_error": "On compounds with a large volume per atom in our tests, it missed measured formation enthalpies by 0.06 eV per atom and volumes by 1.7% on average. Its competing phases and elements may have used any of our builds. Put on one zero, their energies agreed within 0.13 meV per atom in nine of ten, but about one magnetic run in fifty ended in another state."}}, "run_times": {"relaxation_and_ground_state": ["The learned potential PET-MAD, first guess at the structure, which DFT may not use (14 atoms): 14 s on 4 vCPUs (Intel Xeon).", "r²SCAN+rVV10 single point (14 atoms, 3×3×3 k-mesh, spin-polarised): 16 s on 16 vCPUs (Intel Xeon).", "r²SCAN+rVV10 single point (14 atoms, 12 k-points): 21 s on 4 vCPUs (Intel Xeon).", "r²SCAN+rVV10 relaxation, 3 runs (14 atoms): from 15 s (3×3×3 k-mesh, 2 steps) to 27 s (72 k-points, 2 steps) on 16 vCPUs (Intel Xeon), summing to 63 s.", "r²SCAN+rVV10 single point with band energies (14 atoms, 3×3×3 k-mesh, bands at 51 k-points): 20 s on 16 vCPUs (Intel Xeon).", "r²SCAN+rVV10 single point with band energies (14 atoms, 3×3×3 k-mesh, bands at 5 k-points): 28 s on 4 vCPUs (Intel Xeon).", "r²SCAN+rVV10+SOC single point with band energies, 2 runs (14 atoms, 12 k-points): 34 s (bands at 11 k-points) and 36 s (with a search for the band edges over many further k-points) on 16 vCPUs (Intel Xeon).", "Together these used 49 vCPU-minutes."]}}